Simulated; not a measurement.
{"formula": "CsRbY2S4", "space_group": "P-6m2", "property": "relaxed structure and formation energy", "method": {"name": "r²SCAN+rVV10", "program": "dft"}, "notes": ["A learned potential took the relaxation's first steps, and DFT finished it. No distortion of lower symmetry was looked for, except any that an order of spins or orbitals brings, so the crystal may be unstable against one.", "The hull is built from a list of measured and predicted phases of these elements, in the same method. Most of those were relaxed by a learned potential and then loosely by DFT, which in a few left the potential's cell as it was.", "In our tests the cohesive energies of 22 transition metals missed by 0.4 eV per atom on average, and a compound carries its elements' errors in proportion.", "A label such as S1 counts that element's sites, in the structure's order.", "Our list of phases has no other structure of this formula, so none was compared.", "The gap in r²SCAN+rVV10 is typically 20 to 30% too narrow, by our tests."], "structure": {"cell": {"a": 4.051, "c": 15.622}, "sites": [["Cs", "1a", 0, 0, 0], ["Rb", "1d", "1/3", "2/3", 0.5], ["Y", "2i", "2/3", "1/3", 0.2566], ["S", "2g", 0, 0, 0.351], ["S", "2h", "1/3", "2/3", 0.1623]], "relaxed_in": "r²SCAN+rVV10", "before_relaxation": {"source": "a calculated one from the Open Quantum Materials Database", "space_group": "P-6m2", "cell": {"a": 4.085, "c": 15.704}, "sites": [["Cs", "1a", 0, 0, 0], ["Rb", "1d", "1/3", "2/3", 0.5], ["Y", "2i", "2/3", "1/3", 0.2559], ["S", "2g", 0, 0, 0.3502], ["S", "2h", "1/3", "2/3", 0.1618]]}}, "values": {"formation_energy_eV_per_atom": -2.181, "energy_above_hull_meV_per_atom": 0, "cohesive_energy_eV_per_atom": 5.01, "band_gap_eV": 2.61, "gap_is_direct": false, "least_direct_gap_eV": 3.24, "density_g_per_cm3": 3.92, "volume_Å3_per_atom": 27.75, "magnetic_order": "none", "dimensions_of_bonding": 3, "is_polar": false, "nearest_neighbours_Å": {"Y–S": 2.76, "Rb–S": 3.3, "Cs–S": 3.45}, "neighbours": {"Cs": "6 S at 3.45 Å [distorted CsS₆ trigonal prism]", "Rb": "6 S at 3.30 Å [RbS₆ trigonal prism]", "Y": "6 S at 2.76 Å [YS₆ octahedron, angles 86 to 94°]", "S1": "3 Y at 2.76 Å and 3 Rb at 3.30 Å", "S2": "3 Y at 2.76 Å and 3 Cs at 3.45 Å"}, "lowest_mixture_of_other_formulas": [{"formula": "CsYS2", "space_group": "P6_3/mmc", "share_of_atoms": 0.5, "formation_energy_eV_per_atom": -2.181, "structure_is_by_analogy": true}, {"formula": "RbYS2", "space_group": "R-3m", "share_of_atoms": 0.5, "formation_energy_eV_per_atom": -2.182, "structure_is_from": "the Materials Project"}], "energy_above_that_mixture_meV_per_atom": 0}, "notes_on_the_results": {"notes": ["Through its 6 S, Y shares edges with 6 Y. That count leaves out Cs and Rb.", "The formation energy is relative to bcc Cs, bcc Rb, hcp Y (ferromagnetic in r²SCAN+rVV10, unlike the real metal; the moments lower that metal by about 40 meV per Y atom) and orthorhombic S₈.", "No moments survive from a start with parallel spins.", "The band gap is indirect, from A to M. The least direct gap lies at M."], "on_the_method": {"known_error": "On compounds with a large volume per atom in our tests, it missed measured formation enthalpies by 0.06 eV per atom and volumes by 1.7% on average. Its competing phases and elements may have used any of our builds. Put on one zero, their energies agreed within 0.13 meV per atom in nine of ten, but about one magnetic run in fifty ended in another state."}}, "run_times": {"relaxation_and_ground_state": ["The learned potential PET-MAD, first guess at the structure, which DFT may not use (8 atoms): 11 s on 4 vCPUs (AMD EPYC).", "r²SCAN+rVV10 single point, 2 runs (8 atoms): 8 s (243 k-points) and 11 s (72 k-points, spin-polarised) on 4 vCPUs (Intel Xeon).", "r²SCAN+rVV10 relaxation (8 atoms, 72 k-points, 5 steps): 12 s on 4 vCPUs (Intel Xeon).", "r²SCAN+rVV10 single point with band energies, 2 runs (8 atoms, 72 k-points): 7 s (bands at 15 k-points) and 13 s (bands at 48 k-points) on 4 vCPUs (Intel Xeon).", "Together these used 4.1 vCPU-minutes."]}}